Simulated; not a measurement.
{"formula": "Sc2Ni2BiSb", "space_group": "Pm", "property": "electric field gradients and quadrupole couplings", "method": {"name": "r²SCAN", "program": "our DFT code", "known_error": "In our tests on 74 crystals, 83 quadrupole couplings of various elements lay typically 10% from the measured ones, and within 25% four times in five, though small ones can be far off."}, "notes": ["The gradients are for atoms at rest. Vzz is the tensor's principal value of largest size. A coupling is the size of eQVzz/h, for the isotope's tabulated quadrupole moment Q (Stone, IAEA, INDC(NDS)-0833, 2021, and for Bi arXiv:2503.19488). A site's number counts its element's sites in the structure's order. The gradients are calculated with harder PAW data than usual, which can change the gradients at elements other than Bi by about a tenth.", "Spin–orbit coupling is left out, which can move the gradients at and beside Bi and Sb. In our tests it moved some heavy elements' by next to nothing, and Bi's in Bi₂Se₃ by over half.", "The remaining notes are on the crystal's structure and ground state.", "The ground state's band edges weren't searched for again with spin–orbit coupling, so its gap with that may be too wide. The ground state's two gaps alone don't show whether spin–orbit coupling has inverted the bands.", "Without spin–orbit coupling, the gap in r²SCAN of a compound of Pb, Bi or Po can be far wider than the real one, as it is in PbTe and Bi₂Te₃."], "caution": "Some of these results are doubtful; see the notes after them.", "values": {"sites": {"Sc1": {"Vzz_1e21_V_per_m2": 0.32, "asymmetry": 0.63, "isotope": "45Sc", "quadrupole_coupling_size_MHz": 1.68, "highest_NQR_line_MHz": 0.345}, "Sc2": {"Vzz_1e21_V_per_m2": 0.24, "asymmetry": 0.47, "isotope": "45Sc", "quadrupole_coupling_size_MHz": 1.25, "highest_NQR_line_MHz": 0.263}, "Sc3": {"Vzz_1e21_V_per_m2": -0.095, "asymmetry": 0.78, "isotope": "45Sc", "quadrupole_coupling_size_MHz": 0.505, "highest_NQR_line_MHz": 0.101}, "Sc4": {"Vzz_1e21_V_per_m2": 0.43, "asymmetry": 0.28, "isotope": "45Sc", "quadrupole_coupling_size_MHz": 2.26, "highest_NQR_line_MHz": 0.481}, "Sc5": {"Vzz_1e21_V_per_m2": -0.26, "asymmetry": 0.25, "isotope": "45Sc", "quadrupole_coupling_size_MHz": 1.4, "highest_NQR_line_MHz": 0.299}, "Sc6": {"Vzz_1e21_V_per_m2": -0.43, "asymmetry": 0.32, "isotope": "45Sc", "quadrupole_coupling_size_MHz": 2.27, "highest_NQR_line_MHz": 0.481}, "Sc7": {"Vzz_1e21_V_per_m2": 0.142, "asymmetry": 0.62, "isotope": "45Sc", "quadrupole_coupling_size_MHz": 0.754, "highest_NQR_line_MHz": 0.155}, "Sc8": {"Vzz_1e21_V_per_m2": 0.23, "asymmetry": 0.82, "isotope": "45Sc", "quadrupole_coupling_size_MHz": 1.24, "highest_NQR_line_MHz": 0.246}, "Ni1": {"Vzz_1e21_V_per_m2": 0.64, "asymmetry": 0.01, "isotope": "61Ni", "quadrupole_coupling_size_MHz": 2.52, "highest_NQR_line_MHz": 1.26}, "Ni2": {"Vzz_1e21_V_per_m2": 0.89, "asymmetry": 0.93, "isotope": "61Ni", "quadrupole_coupling_size_MHz": 3.48, "highest_NQR_line_MHz": 1.98}, "Ni3": {"Vzz_1e21_V_per_m2": -0.53, "asymmetry": 0.21, "isotope": "61Ni", "quadrupole_coupling_size_MHz": 2.09, "highest_NQR_line_MHz": 1.06}, "Ni4": {"Vzz_1e21_V_per_m2": -0.74, "asymmetry": 0.96, "isotope": "61Ni", "quadrupole_coupling_size_MHz": 2.88, "highest_NQR_line_MHz": 1.65}, "Ni5": {"Vzz_1e21_V_per_m2": -0.76, "asymmetry": 0.39, "isotope": "61Ni", "quadrupole_coupling_size_MHz": 2.97, "highest_NQR_line_MHz": 1.52}, "Ni6": {"Vzz_1e21_V_per_m2": -0.22, "asymmetry": 0.13, "isotope": "61Ni", "quadrupole_coupling_size_MHz": 0.851, "highest_NQR_line_MHz": 0.426}, "Ni7": {"Vzz_1e21_V_per_m2": -0.65, "asymmetry": 0.18, "isotope": "61Ni", "quadrupole_coupling_size_MHz": 2.56, "highest_NQR_line_MHz": 1.28}, "Ni8": {"Vzz_1e21_V_per_m2": -0.7, "asymmetry": 0.86, "isotope": "61Ni", "quadrupole_coupling_size_MHz": 2.76, "highest_NQR_line_MHz": 1.54}, "Bi1": {"Vzz_1e21_V_per_m2": 2.08, "asymmetry": 0.14, "Vzz_axis": "at 54° to its shortest bond (to Ni)", "isotope": "209Bi", "quadrupole_coupling_size_MHz": 21.2, "highest_NQR_line_MHz": 3.53}, "Bi2": {"Vzz_1e21_V_per_m2": -2.24, "asymmetry": 0.38, "Vzz_axis": "along b", "isotope": "209Bi", "quadrupole_coupling_size_MHz": 22.9, "highest_NQR_line_MHz": 3.77}, "Bi3": {"Vzz_1e21_V_per_m2": -2.72, "asymmetry": 0.66, "Vzz_axis": "along c", "isotope": "209Bi", "quadrupole_coupling_size_MHz": 27.7, "highest_NQR_line_MHz": 4.46}, "Bi4": {"Vzz_1e21_V_per_m2": -1.26, "asymmetry": 0.87, "Vzz_axis": "along b", "isotope": "209Bi", "quadrupole_coupling_size_MHz": 12.9, "highest_NQR_line_MHz": 2.01}, "Sb1": {"Vzz_1e21_V_per_m2": -1.34, "asymmetry": 0.95, "isotope": "121Sb", "quadrupole_coupling_size_MHz": 17.5, "highest_NQR_line_MHz": 4.68}, "Sb2": {"Vzz_1e21_V_per_m2": -1.62, "asymmetry": 0.3, "isotope": "121Sb", "quadrupole_coupling_size_MHz": 21.3, "highest_NQR_line_MHz": 6.28}, "Sb3": {"Vzz_1e21_V_per_m2": 1.47, "asymmetry": 0.41, "isotope": "121Sb", "quadrupole_coupling_size_MHz": 19.3, "highest_NQR_line_MHz": 5.61}, "Sb4": {"Vzz_1e21_V_per_m2": -0.83, "asymmetry": 0.35, "isotope": "121Sb", "quadrupole_coupling_size_MHz": 10.9, "highest_NQR_line_MHz": 3.19}}}, "structure": {"cell": {"a": 8.69, "b": 4.342, "c": 13.032, "beta": 109.45}, "sites": [["Sc", "1a", 0, 0, 0], ["Sc", "1a", 0.2483, 0, 0.5042], ["Sc", "1a", 0.4932, 0, 0.9994], ["Sc", "1a", 0.7472, 0, 0.5016], ["Sc", "1b", 0.1249, 0.5, 0.7509], ["Sc", "1b", 0.3727, 0.5, 0.2526], ["Sc", "1b", 0.6172, 0.5, 0.7484], ["Sc", "1b", 0.8733, 0.5, 0.2535], ["Ni", "1a", 0.1901, 0, 0.8777], ["Ni", "1a", 0.4368, 0, 0.3821], ["Ni", "1a", 0.6771, 0, 0.8723], ["Ni", "1a", 0.9378, 0, 0.3815], ["Ni", "1b", 0.0638, 0.5, 0.1235], ["Ni", "1b", 0.3089, 0.5, 0.6267], ["Ni", "1b", 0.5533, 0.5, 0.1243], ["Ni", "1b", 0.8075, 0.5, 0.6213], ["Bi", "1a", 0.1228, 0, 0.2519], ["Bi", "1a", 0.622, 0, 0.2517], ["Bi", "1a", 0.872, 0, 0.7506], ["Bi", "1b", 0.7466, 0.5, 0.0006], ["Sb", "1a", 0.3713, 0, 0.751], ["Sb", "1b", 0.2475, 0.5, 0.0009], ["Sb", "1b", 0.4968, 0.5, 0.5017], ["Sb", "1b", 0.9977, 0.5, 0.502]], "relaxed_in": "r²SCAN", "starting_structure": "a calculated one from the Open Quantum Materials Database"}, "ground_state": {"method": "r²SCAN", "program": "our DFT code", "energy_above_hull_meV_per_atom": 2, "magnetic_order": "none"}, "notes_on_the_results": {"notes": ["By Löwdin's projections, Bi1's p orbital along the axis of Vzz holds 1.32 electrons, and the two across it 1.32 each on average; Bi2's p orbital along the axis of Vzz holds 1.32 electrons, and the two across it 1.32 each on average; Bi3's p orbital along the axis of Vzz holds 1.32 electrons, and the two across it 1.32 each on average. These counts move charge from anions to cations, so they compare only between sites with like neighbours, and to about 0.03 electron. In our tests an imbalance of under 0.2 electron followed the gradient poorly.", "The gradient at Ni1, Ni2, Ni3, Ni4, Ni5, Ni6, Ni7 and Ni8 is less sure than the known error says. In our repeats of gradients over 0.3 × 10²¹ V/m² that passed our other checks, our DFT code's and VASP's sizes differed by over a quarter at 17 of 48 sites of Ni and 12 of 44 of Ir, against 4% of all others.", "Where the asymmetry is near 1, Vzz's sign and axis say little."]}, "run_times": {"this_property": ["Our DFT code, r²SCAN single point with electric field gradients (24 atoms, 100 k-points, 800 eV cutoff): 95 s on 16 vCPUs (AMD EPYC).", "Our DFT code, r²SCAN single point (24 atoms, 100 k-points): 71 s on 16 vCPUs (AMD EPYC).", "Together these used 44 vCPU-minutes."]}}